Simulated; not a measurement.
{"formula": "CaAgPO4", "space_group": "Cmcm", "property": "surface energy and band edges", "of": {"face": "(1 1 2)", "termination": "O, with O at 0.32 Å and AgPO at 0.62 Å beneath it as cut"}, "method": {"name": "r²SCAN on a slab", "program": "dft"}, "notes": ["The cut breaks 6.3 Ca–O (2.39 Å), 3.1 Ag–O (2.34 Å) and 3.1 P–O (1.53 Å) bonds per nm², besides 3.1 Ag–O (2.84 Å) contacts, for the two new faces together.", "The slab is bare and stoichiometric. A learned potential (PET-OMat) chose its cut and starting positions, from which r²SCAN relaxed it.", "The remaining notes are on the crystal's structure and ground state.", "r²SCAN puts Cu's and Ag's filled d levels too high, so such a compound's gap is typically 0.8 to 1.5 eV too narrow, and can close."], "caution": "Some of these results are doubtful; see the notes after them.", "structure": {"cell": {"a": 5.625, "b": 9.147, "c": 6.992}, "sites": [["Ag", "4c", 0, 0.3144, 0.25], ["Ca", "4a", 0, 0, 0], ["P", "4c", 0, 0.6554, 0.25], ["O", "8f", 0, 0.2467, 0.5721], ["O", "8g", 0.2236, 0.5541, 0.25]], "relaxed_in": "r²SCAN", "starting_structure": "a calculated one, made by putting other elements into a structure from the Materials Project or the Crystallography Open Database and relaxing it with the learned potential PET-OMat", "slab": {"atoms": 56, "thickness_A": 11.3, "surface_cell": {"a": 5.37, "b": 11.87, "gamma": 92.5}}}, "values": {"surface_energy_J_per_m2": null, "ionisation_energy_eV": null, "electron_affinity_eV": null}, "ground_state": {"method": "r²SCAN", "program": "dft", "energy_above_hull_meV_per_atom": 21, "magnetic_order": "none"}, "notes_on_the_results": {"notes": ["More than 3.5 Å below the face, neighbouring atoms move 0.9 Å against each other as the slab relaxes, so it may no longer be a piece of this crystal. So its figures are unreliable, and none is given as a value."], "on_the_method": {"known_error": "None applies, since it gives no value."}}, "run_times": {"this_property": ["The learned potential PET-OMat, first guess at the structure, which DFT may not use (14 atoms): 9 s on 4 vCPUs (Intel Xeon).", "The learned potential PET-OMat, screening and relaxations of candidate slabs, 4 runs (at most 128 atoms): from 1.9 min (1 face) to 12 min (12 faces) on 16 vCPUs, summing to 22 min.", "r²SCAN relaxation in a fixed cell, 6 runs (cell with vacuum): from 19 s (84 atoms, 6 k-points, 5 steps) to 50 s (84 atoms, 6 k-points, 6 steps) on 16 vCPUs, summing to 3.7 min.", "r²SCAN relaxation in a fixed cell (42 atoms, 9 k-points, cell with vacuum, 6 steps): 4 s on one H100 GPU.", "r²SCAN single point, 9 runs (cell with vacuum): from 8 s (56 atoms, 6 k-points) to 64 s (84 atoms, 8 k-points) on 16 vCPUs, summing to 4.8 min.", "r²SCAN single point, 4 runs: from 9 s (14 atoms, 72 k-points) to 48 s (42 atoms, 6 k-points, cell with vacuum) on 4 vCPUs, summing to 1.9 min.", "r²SCAN single point with band energies, 3 runs (bands at 22 k-points, cell with vacuum): from 86 s (70 atoms, 12 k-points) to 2.2 min (84 atoms, 8 k-points) on 16 vCPUs (Intel Xeon), summing to 5.3 min.", "r²SCAN single point with band energies, 2 runs (14 atoms, bands at 1 k-point): 9 s (48 k-points) and 12 s (64 k-points) on 4 vCPUs (Intel Xeon).", "HSE06 single point with band energies (14 atoms, 64 k-points, bands at 2 k-points): 19 s on 16 vCPUs (AMD EPYC).", "HSE06 single point, 3 runs (6 k-points, cell with vacuum): from 41 s (42 atoms) to 2.4 min (56 atoms) on 16 vCPUs (Intel Xeon), summing to 5.2 min.", "Together these used 11 vCPU-hours and 4 s of an H100.", "These runs were for 4 cuts of its faces together."]}}